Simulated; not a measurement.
{"formula": "Tl2Ag3(PO4)3", "space_group": "C2/c", "property": "elastic stiffness", "method": {"name": "r²SCAN, from the stresses under strains of about 1% with the atoms relaxed, at 0 K", "program": "dft", "known_error": "In our tests of r²SCAN on semiconductors and insulators without moments, the bulk modulus was typically 6% from the measured one (167 crystals), and the shear modulus 4%, mostly too high (57)."}, "notes": ["The constants are the independent ones, in Voigt's notation, with x along a and y in the plane of a and b.", "The first three moduli are a polycrystal's, as Hill's means of Reuss's and Voigt's bounds, and they give the sound speeds and the Debye temperature. The hydrostatic bulk modulus is a single crystal's, in the limit of zero pressure. The minimum conductivity is Cahill's estimate of what vibrations alone would carry in the same solid fully disordered, at high temperature, and isn't the crystal's.", "An elastically stable crystal can still have unstable vibrations.", "The values leave out spin–orbit coupling.", "The remaining notes are on the crystal's structure and ground state.", "r²SCAN puts Cu's and Ag's filled d levels too high, so such a compound's gap is typically 0.8 to 1.5 eV too narrow, and can close."], "values": {"bulk_modulus_GPa": 83.9, "shear_modulus_GPa": 26.0, "young_modulus_GPa": 70.6, "poisson_ratio": 0.36, "elastically_stable": true, "elastic_constants_GPa": {"C11": 130, "C12": 61.9, "C13": 80.9, "C22": 109, "C23": 61.2, "C33": 141, "C44": 28.0, "C55": 26.8, "C66": 19.8, "C15": 17.1, "C25": 9.6, "C35": 7.3, "C46": -1.0}, "density_g_per_cm3": 6.57, "hydrostatic_bulk_modulus_GPa": 80.3, "bulk_modulus_bounds_GPa": [80.3, 87.6], "shear_modulus_bounds_GPa": [25.2, 26.7], "universal_anisotropy_index": 0.38, "bulk_over_shear_modulus": 3.23, "young_moduli_along_x_y_z_GPa": [70.4, 73.8, 84.1], "linear_compressibilities_along_x_y_z_per_TPa": [4.03, 5.98, 2.46], "longitudinal_sound_speed_km_per_s": 4.25, "transverse_sound_speed_km_per_s": 1.99, "mean_sound_speed_km_per_s": 2.24, "debye_temperature_K": 284, "minimum_lattice_thermal_conductivity_W_per_m_K": 0.83}, "structure": {"cell": {"a": 12.88, "b": 13.044, "c": 6.727, "beta": 114.53}, "sites": [["Tl", "8f", 0.2291, 0.3463, 0.1616], ["Ag", "4a", 0, 0, 0], ["Ag", "4e", 0, 0.2097, 0.25], ["Ag", "4e", 0, 0.5089, 0.25], ["P", "4e", 0, 0.7746, 0.25], ["P", "8f", 0.2327, 0.398, 0.6327], ["O", "8f", 0.0504, 0.2934, 0.9551], ["O", "8f", 0.0864, 0.1508, 0.719], ["O", "8f", 0.1492, 0.071, 0.3432], ["O", "8f", 0.1673, 0.3361, 0.4201], ["O", "8f", 0.1586, 0.4948, 0.624], ["O", "8f", 0.2637, 0.17, 0.1749]], "relaxed_in": "r²SCAN", "starting_structure": "a measured one from the Crystallography Open Database"}, "ground_state": {"method": "r²SCAN", "program": "dft", "energy_above_hull_meV_per_atom": 1, "magnetic_order": "none"}, "run_times": {"this_property": ["r²SCAN relaxation in a fixed cell for the elastic constants, 9 runs (40 atoms, 120 k-points): from 52 s to 6.6 min (both of those: 7 steps) on 16 vCPUs, summing to 24 min.", "r²SCAN single point for the elastic constants (40 atoms, 120 k-points): 42 s on 16 vCPUs (Intel Xeon).", "Together these used 6.6 vCPU-hours."]}}